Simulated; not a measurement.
{"formula": "VAgGa", "space_group": "P4/nmm", "property": "orbital make-up of the electronic states", "method": {"name": "r²SCAN, with Löwdin's projections of the states", "program": "our DFT code", "known_error": "In our tests on 61 crystals, our DFT code and VASP agreed within 0.05 eV on a centre and 1 point on a share nine times in ten, but another choice of orbitals often changes a share by 10 to 60% of itself, and typically moves a centre by 0.1 eV, or by 0.3 for an early metal's d and 0.7 for a metal's p."}, "notes": ["Our DFT code projects the states on free atoms' orbitals, made orthogonal by Löwdin's method, and our own script averages over energy, so counts and shares are approximate.", "A shell's centre is the mean energy of the middle 80% of its filled states, over all its element's atoms, and its marks are the means around their 10% and 90% points. Its count includes its share of the bonds, so a formally empty shell has one too.", "Energies are from the Fermi level, and states are counted down to −12 eV, or −17 for V 3d, Ga 4s and Ga 4p. A shell may have gaps between its marks, so its centre is a mean and needn't be a level. Weight in a distant band can pull a mark far out, and the centre too.", "Densities of states are of both spins, and are converged to about 5%, except beside narrow peaks and in dips. Those at the Fermi level are averaged over about 0.1 eV, so beside a steep edge they take in its tail.", "The rest of the states lies in shells that aren't named, such as most elements' outer s, or in no orbital, as between the atoms. Most metals' empty p shells aren't projected on, so their neighbours' counts and shares take in part of that weight."], "caution": "The crystal's structure or ground state is in some doubt; see the notes after the results.", "values": {"filled_shells": {"V 3d": {"electrons_per_atom": 4.0, "centre_eV": -1.43, "lower_mark_eV": -3.7, "upper_mark_eV": -0.3}, "Ag 4d": {"electrons_per_atom": 9.8, "centre_eV": -5.13, "lower_mark_eV": -6.3, "upper_mark_eV": -3.9}, "Ga 4s": {"electrons_per_atom": 1.2, "centre_eV": -7.05, "lower_mark_eV": -9.3, "upper_mark_eV": -2.9}, "Ga 4p": {"electrons_per_atom": 2.5, "centre_eV": -3.32, "lower_mark_eV": -7.2, "upper_mark_eV": -0.7}}, "states_at_the_fermi_level_per_eV_per_atom": 0.46, "mean_states_per_eV_per_atom_in_ranges_from_the_fermi_level": {"−1.5 to 0 eV": 0.77, "−0.3 to 0 eV": 0.51, "0 to 0.3 eV": 0.41, "0 to 1.5 eV": 0.39}, "shares_at_the_fermi_level_percent": {"V 3d": 74, "Ga 4p": 12, "Ag 4d": 3, "Ga 4s": 2, "the rest": 9}, "states_at_the_fermi_level_per_eV_per_atom_of_its_element": {"V 3d": 1.02, "Ag 4d": 0.035, "Ga 4s": 0.034, "Ga 4p": 0.17}}, "structure": {"origin_choice": 2, "cell": {"a": 3.141, "c": 9.314}, "sites": [["V", "2c", 0.25, 0.25, 0.0654], ["Ag", "2c", 0.25, 0.25, 0.3959], ["Ga", "2c", 0.25, 0.25, 0.7777]], "relaxed_in": "r²SCAN", "starting_structure": "a calculated one from the Alexandria database"}, "ground_state": {"method": "r²SCAN", "program": "our DFT code", "energy_above_hull_meV_per_atom": 88, "magnetic_order": "antiferromagnetic"}, "notes_on_the_results": {"notes": ["Within 1.5 eV of the Fermi level the density of states, per eV and atom and averaged over about 0.1 eV, is highest (1.10) at −0.80 eV. It stays above half of that from −1.48 to −0.28 eV. Within 1.5 eV of the Fermi level it is lowest (0.29) at +1.05 eV.", "The remaining notes are on the crystal's structure and ground state.", "Only some starts reach its moments, and DFT often gives such a metal moments that the real one lacks, so this one's may not be real."]}, "run_times": {"this_property": ["Our DFT code, r²SCAN single point with density of states (12 atoms, 363 k-points, 1,764-point k-mesh for the density of states, spin-polarised): 30 s on 16 vCPUs (AMD EPYC)."]}}